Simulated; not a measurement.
{"formula": "HfCo2Zn", "space_group": "Fm-3m", "property": "altermagnetism and spin splitting", "method": {"name": "r²SCAN", "program": "dft", "known_error": "Its classing of a given order agreed with a second analysis for all 137 antiferromagnets in our tests, so it is as sure as the calculated order and structure."}, "notes": ["The values leave out spin–orbit coupling.", "The remaining notes are on the crystal's structure and ground state.", "r²SCAN can give a metal moments that are too large, or that the real one lacks, and can choose the wrong order."], "caution": "The crystal's structure or ground state is in some doubt; see the notes after the results.", "values": {"is_altermagnet": false, "largest_spin_moment_within_a_sphere_μB": 1.18}, "structure": {"cell": {"a": 6.009}, "sites": [["Hf", "4a", 0, 0, 0], ["Co", "8c", 0.25, 0.25, 0.25], ["Zn", "4b", 0.5, 0.5, 0.5]], "relaxed_in": "r²SCAN", "starting_structure": "a calculated one from the Open Quantum Materials Database"}, "ground_state": {"method": "r²SCAN", "program": "dft", "energy_above_hull_meV_per_atom": 0, "magnetic_order": "antiferromagnetic"}, "notes_on_the_results": {"notes": ["In the calculated order, spins are opposed in 1/3 of the Co–Co pairs at 3.00 Å and in 2/3 at 4.25 Å. The real crystal's pattern can be another.", "It isn't an altermagnet, since a translation takes one spin's atoms to the other's, which makes the two spins' bands the same at every k-point. None of the orders that were searched is one.", "The remaining notes are on the crystal's structure and ground state.", "In its magnetic order, a distortion strains the crystal by up to 2.1%, which is averaged out in the structure that is given."]}}